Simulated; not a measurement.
{"formula": "Rb3NaOs2O8", "space_group": "P-3m1", "property": "magnetic ordering temperature, exchange couplings and magnons", "method": {"name": "r²SCAN fit to collinear orders' energies, with a classical Monte Carlo", "program": "The DFT code and UppASD 6.0.2", "known_error": "On insulators in our tests, it came within a quarter of the measured ordering temperature for 8 of 17, and was mostly too high."}, "notes": ["These values belong to the calculated collinear order, which may well not be the real one, and another order would have others.", "The couplings are from the energies of collinear orders, with the relaxed crystal held. 13 runs were made, in cells of up to 28 atoms. The k-meshes have 18 to 36 points.", "The model leaves out anisotropy, which can hold a collinear order against a small gain.", "The Curie–Weiss temperature is much rougher than an ordering temperature, and can have the wrong sign where couplings compete.", "A coupling's neighbours are the number of such pairs that an atom of its first site has, on average.", "With the same couplings, quantum spins S would have mean-field and Curie–Weiss temperatures (S + 1)/S times as large as these classical ones.", "The values leave out spin–orbit coupling.", "The remaining notes are on the crystal's structure and ground state.", "With spin–orbit coupling a gap in r²SCAN is usually too narrow, so it needn't be nearer the real one than the gap without.", "The magnetic orders were compared without spin–orbit coupling, which is strong on Os, and can change which is lowest.", "r²SCAN can choose the wrong magnetic order, or give one to a crystal that really has none."], "caution": "Some of these results are doubtful; see the notes after them.", "values": {"neel_temperature_K": null, "mean_field_temperature_K": null, "curie_weiss_temperature_K": -32, "model_keeps_the_order": false, "magnon_bandwidth_meV": null, "mean_spins_with_what_they_induce_μB": {"Os": 2.0}, "chief_couplings": [{"pair": "Os–Os", "distance_Å": 4.88, "neighbours": 3, "spins": "67% opposed", "J_meV": -0.05}, {"pair": "Os–Os", "distance_Å": 5.74, "neighbours": 3, "spins": "67% opposed", "J_meV": -0.77}, {"pair": "Os–Os", "distance_Å": 6.07, "neighbours": 6, "spins": "67% opposed", "J_meV": -0.97}, {"pair": "Os–Os", "distance_Å": 7.95, "neighbours": 2, "spins": "parallel", "J_meV": -0.04}]}, "structure": {"cell": {"a": 6.072, "c": 7.948}, "sites": [["Rb", "1a", 0, 0, 0], ["Rb", "2d", "1/3", "2/3", 0.3501], ["Na", "1b", 0, 0, 0.5], ["Os", "2d", "1/3", "2/3", 0.7863], ["O", "2d", "1/3", "2/3", 0.0085], ["O", "6i", 0.1768, 0.8232, 0.6938]], "relaxed_in": "r²SCAN", "starting_structure": "a calculated one, made by putting other elements into a structure from the Materials Project or the Crystallography Open Database and relaxing it with the learned potential PET-OMat"}, "ground_state": {"method": "r²SCAN", "program": "dft", "energy_above_hull_meV_per_atom": 53, "magnetic_order": "antiferromagnetic"}, "notes_on_the_results": {"notes": ["They are fitted to E = −Σ J e·e over pairs of unit vectors, so a positive J favours parallel spins. There are 6 couplings, out to 8.4 Å, which take in those of longer bonds. Of the couplings, 2 are too small to tell from none, and taken as none. The fit misses the energies by 0.01 meV per spin, where those energies span 5.6 meV per spin.", "All of one atom's couplings add up to: Os +2.67 meV. In such a sum each counts as positive where it favours this order. In the model, parallel spins lie 5.5 meV per spin above this order, with the structure held.", "Cooled in UppASD, the model ends in a spiral or canted state, 0.23 meV per spin below this order. That gain is 14.5% of the cooled state's energy. In that state the Os–Os pairs at 6.07 Å that are parallel in this order have a mean cosine of −0.81, and the Os–Os pairs at 6.07 Å that are opposed in this order have a mean cosine of −0.31.", "In a classical Monte Carlo (UppASD) the cooled state orders at 3.5 K, against 12 K in mean field. Since that state isn't the collinear order that was calculated, neither of its temperatures is given as a value. In one direction its order has next to no stiffness, since its layers or chains are hardly coupled or since couplings cancel, and a lone layer or chain of such spins never quite orders. So the Monte Carlo's figure is only an estimate: the temperature at which the order spreads across the finite sample that was simulated, or across one of its layers. Whether and where the real crystal orders would depend on its anisotropy and on quantum fluctuations, which are left out.", "The remaining notes are on the crystal's structure and ground state.", "Without a U, the gap in r²SCAN of a compound with moments on an open d shell can be several times too narrow."]}, "run_times": {"this_property": ["r²SCAN single point, 11 runs (28 atoms, spin-polarised): from 7 s (36 k-points) to 19 s (24 k-points) on 16 vCPUs (Intel Xeon), summing to 2.0 min.", "r²SCAN single point, 2 runs (14 atoms, 36 k-points, spin-polarised): 11 to 15 s each on 4 vCPUs (Intel Xeon).", "UppASD, classical Heisenberg Monte Carlo temperature scan with the model's ground state (4 spins and 28 couplings per cell, supercells of some thousands of spins): 38 s on 16 vCPUs (AMD EPYC).", "Together these used 44 vCPU-minutes."]}}